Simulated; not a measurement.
{"formula": "In3AsO7", "space_group": "C222_1", "property": "piezoelectric response", "method": {"name": "r²SCAN, from the Berry phases and stresses of strained cells, the Born charges and the vibrations at Γ, at 0 K", "program": "dft", "known_error": "In our tests of r²SCAN on three crystals like wurtzite, d₃₃ was 2 to 20% from the measured one, and a soft crystal's coefficients, or those whose electrons' and atoms' parts largely cancel, can be much further off."}, "notes": ["The coefficients are the independent ones of one domain, in Voigt's notation, with x along a and y in the plane of a and b. e is for a held strain, and d for a free crystal. Both change sign in the inverted crystal.", "The remaining notes are on the crystal's structure and ground state.", "The gap of an oxide of Zn, Cd, In or tetravalent Sn in r²SCAN is often half the real one."], "values": {"largest_longitudinal_e_C_per_m2": null, "largest_longitudinal_d_pC_per_N": null, "largest_shear_d_pC_per_N": null, "size_of_hydrostatic_d_pC_per_N": null, "largest_longitudinal_g_mV_m_per_N": null, "largest_thickness_coupling_k2_percent": null, "largest_shear_thickness_coupling_k2_percent": null, "largest_clamped_film_e31f_C_per_m2": null, "largest_harvesting_figure_GPa": null, "e_C_per_m2": null, "d_pC_per_N": null}, "structure": {"cell": {"a": 7.125, "b": 9.996, "c": 7.019}, "sites": [["In", "4a", 0.0196, 0, 0], ["In", "8c", 0.2379, 0.2652, 0.7522], ["As", "4a", 0.5015, 0, 0], ["O", "4b", 0, 0.1286, 0.25], ["O", "4b", 0, 0.5493, 0.25], ["O", "4b", 0, 0.86, 0.25], ["O", "8c", 0.1825, 0.3738, 0.0256], ["O", "8c", 0.1903, 0.3768, 0.4775]], "relaxed_in": "r²SCAN", "starting_structure": "a calculated one from the Alexandria database"}, "ground_state": {"method": "r²SCAN", "program": "dft", "energy_above_hull_meV_per_atom": 25, "magnetic_order": "none"}, "notes_on_the_results": {"notes": ["No reliable coefficients were found. With the atoms free, the lowest eigenvalue of the elastic constants, which counts a shear's constant twice, is −28.4 GPa, and still −8.2 GPa with the vibrations and strains stiffened by their likely error, so in this method the structure is mechanically unstable. The lowest eigenvalue belongs to the strain ε₆, with x along a and y in the plane of a and b. What the strained cells gave in r²SCAN follows. Those numbers are for a cell that is held in this shape, and don't count as results. Elastic constants, with the atoms free and no field: C₁₁ = 185, C₁₂ = 91.6, C₁₃ = 159, C₂₂ = 334, C₂₃ = 137, C₃₃ = 360, C₄₄ = 94.0, C₅₅ = 118 and C₆₆ = −14.2 GPa. Piezoelectric stress coefficients, with x along a and y in the plane of a and b: e₁₄ = −0.14, e₂₅ = −0.08 and e₃₆ = −0.06 C/m²."]}, "run_times": {"this_property": ["r²SCAN DFPT Γ-point phonons, permittivity and Born charges with their ground state (22 atoms, 60 k-points, further k-points of its own for the field's response): 2.5 min on 16 vCPUs (AMD EPYC).", "r²SCAN DFPT Γ-point phonons with their ground state (22 atoms, 216 k-points): 3.0 min on 16 vCPUs (AMD EPYC).", "r²SCAN single point with Berry-phase polarisation (22 atoms, 180 k-points): 37 s on 4 vCPUs (AMD EPYC).", "r²SCAN single point with Berry-phase polarisation, 6 runs (22 atoms, 180 k-points): 12 to 19 s each on 16 vCPUs (AMD EPYC), summing to 99 s.", "Together these used 2.0 vCPU-hours."]}}